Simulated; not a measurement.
{"material": "amorphous SiO₂/largely crystalline HfO₂ with an oxide layer of 75% Ba and 25% La", "family": "dipole layers between amorphous silica and largely crystalline hafnia", "design": {"dopant": "Ba", "codopant": "La", "share": 25}, "added_cations_1e14_per_cm2": {"Ba": 5.44, "La": 1.81}, "method": "Learned potentials made this structure. NEP89 quenched the two films, and PET-MAD relaxed them, and then, with every mass set to 25 u, melted the middle of the stack at 5000 K, held it at 3200 K for 4.5 ps, cooled it to 1400 K in 9 ps and then to 100 K, and relaxed it. r²SCAN at 500 eV (PAW, Γ point, dipole correction) then relaxed it for up to 12 steps, towards 0.12 eV/Å. Atoms tagged 0 stayed where the potentials put them, and those tagged 2 moved as one body. The undoped stacks' and crystalline oxides' values were calculated beforehand in the DFT code, with the same PAW files. A threshold shift is the vacuum step of a blank, which is the same stack with a layer of HfO₂, less this stack's.", "check_against_measurements": "This method missed its check: for six elements, differences between mean shifts were 0.32 V off, where 0.25 was allowed and predicting no change gives 0.44. That supports a large change's direction, and not its size. The other quantities are unchecked. No measured shift was compared for Ba.", "limits": "There is no silicon channel, gate metal or fixed charge, and the layer was put at the interface by hand. The potentials have no explicit long-range electrostatics. PET-MAD's energies favour large dipoles more than r²SCAN's do, so it probably exaggerates differences between layers. The slab's free faces can set its gap. The melt's height is fixed by an assumed volume for each oxide, which the added thickness mostly repeats.", "note": "This is one small glass. Its step scatters from glass to glass by 0.6 to 1.2 V, depending on the layer, so only the mean of many is a prediction. A state's shares are as the DFT code divides it among the atoms, and another division would give other shares.", "zero_of_the_shifts": "The blank only adds HfO₂ to HfO₂, which should shift nothing, yet its vacuum step lies 0.26 ± 0.05 V from that of the stack with no layer, for an unknown cause. So the zero of these shifts is unsure by about that much, and those from the blank were mostly more negative than the measured ones.", "threshold_shift_of_all_cells_V": {"mean": -1.266, "standard_error": 0.076, "cells": 128, "mean_from_the_stack_with_no_layer": -1.001}, "r2SCAN": {"vacuum_step_hafnia_less_silica_eV": 0.638, "slab_gap_eV": 2.721, "highest_filled_state_shares": {"Si": 0.0, "O": 0.96, "Hf": 0.04, "Ba": 0.0, "La": 0.0}, "lowest_empty_state_shares": {"Si": 0.41, "O": 0.55, "Hf": 0.0, "Ba": 0.04, "La": 0.0}, "threshold_shift_V": -2.056, "largest_force_left_eV_per_angstrom": 0.08, "dopants": {"Ba": {"effective_coordination_number": 5.36, "oxygen_bond_angstrom": 2.686, "share_of_its_oxygens_on_Si": 0.67, "share_of_its_oxygens_on_Hf": 0.43}, "La": {"effective_coordination_number": 6.39, "oxygen_bond_angstrom": 2.487, "share_of_its_oxygens_on_Si": 0.54, "share_of_its_oxygens_on_Hf": 0.62}}, "Si_O_Si_bridges": 39, "oxygens_on_one_Si": 17, "O_O_bonds": 0}, "structure_from_the_learned_potentials": {"cell_angstrom": [10.5, 10.5, 30.0], "elements": "Si O O Si Si Si Si O O Si Si O Si O O O O O O Si O O Si O O O O Si O Si O Si O O O O O O Si O O O Si O Si O Si Si O Si O Si Si O O Si O O O O O O O Si O Si O O O O O O O O O Hf Hf Hf O O O Hf O Hf O Hf O Hf Hf Hf O O O Hf O O Hf Hf O O Hf Hf O O O Hf O O Hf O O Hf O O O O O Hf Hf O O Hf O O Hf O O Hf Hf O O O O O O O O O O O Hf O O O O Ba O La O O Ba O Ba O O Ba O La Ba O Ba", "tags": "00011000001101010111011001100101111101110100111110001101111001001010101012121222221222212211211211212121112211121121212211221222211121121121112211111111111111111", "positions_angstrom": [[0.76, 0.581, 6.072], [4.452, 4.374, 8.237], [8.65, 3.185, 6.961], [3.404, 3.016, 17.236], [7.361, 6.999, 10.877], [4.683, 7.5, 6.771], [5.706, 1.906, 6.164], [0.191, 9.733, 6.778], [2.17, 0.05, 5.419], [8.631, 1.666, 6.371], [4.812, 7.846, 12.144], [3.817, 7.705, 10.817], [9.533, 9.768, 7.921], [8.486, 3.2, 11.206], [4.379, 6.017, 6.158], [2.124, 4.542, 13.32], [1.183, 1.844, 6.997], [0.395, 2.359, 13.299], [1.048, 9.046, 14.543], [7.32, 2.277, 11.845], [5.341, 3.475, 5.899], [5.812, 10.136, 9.442], [4.389, 2.424, 11.183], [3.704, 10.429, 7.674], [3.813, 7.754, 8.127], [4.035, 1.899, 12.631], [7.663, 8.624, 10.862], [9.352, 4.511, 7.564], [2.787, 3.875, 6.261], [9.884, 5.521, 15.323], [4.206, 8.718, 5.78], [0.216, 9.316, 15.882], [10.218, 9.999, 9.398], [6.939, 8.606, 17.325], [9.436, 4.406, 16.431], [6.082, 6.798, 11.865], [7.197, 1.58, 5.621], [3.383, 4.609, 16.879], [3.219, 4.345, 9.331], [3.918, 7.466, 13.396], [8.646, 0.603, 7.614], [3.665, 3.837, 10.783], [1.56, 3.396, 7.208], [2.054, 3.38, 8.753], [3.054, 7.363, 9.468], [1.917, 2.641, 17.844], [0.93, 9.41, 10.224], [0.703, 3.912, 12.995], [0.253, 4.481, 11.494], [7.62, 7.162, 7.92], [9.89, 1.242, 5.378], [4.726, 0.668, 8.704], [6.561, 9.861, 10.884], [8.588, 5.954, 11.183], [8.622, 8.436, 7.916], [9.313, 4.506, 10.749], [6.991, 6.708, 9.331], [3.99, 1.408, 9.936], [3.899, 2.153, 15.961], [9.582, 4.357, 9.16], [0.354, 4.46, 6.929], [1.281, 9.74, 11.675], [4.675, 0.869, 5.444], [4.265, 4.461, 6.613], [5.385, 9.387, 11.931], [3.661, 10.243, 6.049], [2.587, 5.831, 9.482], [8.454, 5.859, 7.335], [1.635, 8.226, 9.441], [5.608, 1.663, 7.781], [5.965, 2.84, 11.147], [6.298, 7.531, 7.032], [4.435, 2.876, 18.62], [6.539, 1.564, 24.619], [7.624, 8.402, 20.363], [5.101, 1.563, 23.094], [8.413, 10.185, 17.233], [10.357, 5.058, 23.089], [6.213, 10.312, 22.807], [8.984, 5.057, 24.558], [3.688, 6.818, 22.614], [10.351, 1.562, 23.091], [2.325, 1.763, 20.569], [5.099, 8.564, 23.099], [3.686, 10.316, 22.611], [7.686, 10.311, 24.192], [8.946, 3.303, 22.606], [3.494, 6.736, 20.345], [7.689, 6.81, 24.192], [7.69, 3.308, 24.19], [1.107, 8.826, 17.123], [4.839, 7.117, 18.829], [3.728, 8.568, 24.572], [3.566, 3.416, 20.541], [10.063, 3.131, 19.0], [8.939, 6.813, 22.607], [3.382, 10.303, 20.507], [8.72, 10.328, 20.556], [1.287, 8.563, 24.619], [10.054, 5.047, 20.996], [2.436, 6.813, 24.196], [8.644, 3.428, 20.377], [6.222, 3.311, 22.798], [10.151, 1.37, 20.946], [9.841, 10.39, 18.779], [6.112, 1.568, 19.405], [0.973, 3.31, 22.799], [6.545, 5.059, 24.619], [0.817, 1.506, 19.24], [7.702, 5.245, 20.05], [7.306, 2.979, 18.796], [2.438, 3.31, 24.193], [7.576, 1.11, 16.236], [9.983, 6.994, 18.841], [0.966, 6.812, 22.806], [4.869, 8.632, 20.974], [0.964, 10.314, 22.805], [5.989, 8.722, 19.231], [2.434, 10.314, 24.195], [8.98, 8.562, 24.562], [2.38, 8.481, 20.693], [7.227, 7.594, 15.527], [3.729, 1.563, 24.568], [3.695, 3.309, 22.61], [8.925, 6.726, 20.502], [6.214, 6.813, 22.808], [1.293, 5.06, 24.619], [10.35, 8.563, 23.092], [5.106, 5.06, 23.095], [4.769, 10.356, 18.993], [7.36, 2.376, 13.451], [10.139, 8.669, 20.923], [8.936, 10.313, 22.605], [4.788, 5.049, 20.943], [7.579, 1.581, 20.861], [6.54, 8.562, 24.622], [4.855, 1.613, 20.985], [6.568, 8.856, 14.323], [1.287, 1.566, 24.62], [0.789, 6.168, 15.754], [0.922, 8.508, 19.165], [7.298, 10.482, 18.963], [3.733, 5.061, 24.564], [8.98, 1.557, 24.564], [9.182, 8.719, 16.049], [1.308, 7.111, 12.995], [10.057, 4.607, 13.946], [0.824, 5.034, 18.183], [1.943, 10.318, 19.067], [7.35, 0.676, 11.418], [5.703, 0.591, 14.522], [10.28, 0.438, 16.029], [4.486, 4.526, 14.176], [2.374, 4.899, 20.101], [8.69, 6.455, 14.812], [2.126, 0.802, 13.976], [2.186, 6.986, 18.711], [9.15, 2.438, 15.138], [3.26, 7.336, 16.4], [5.788, 6.262, 15.721], [6.151, 5.027, 17.988]]}, "structure_after_r2SCAN": {"cell_angstrom": [10.5, 10.5, 30.0], "elements": "Si O O Si Si Si Si O O Si Si O Si O O O O O O Si O O Si O O O O Si O Si O Si O O O O O O Si O O O Si O Si O Si Si O Si O Si Si O O Si O O O O O O O Si O Si O O O O O O O O O Hf Hf Hf O O O Hf O Hf O Hf O Hf Hf Hf O O O Hf O O Hf Hf O O Hf Hf O O O Hf O O Hf O O Hf O O O O O Hf Hf O O Hf O O Hf O O Hf Hf O O O O O O O O O O O Hf O O O O Ba O La O O Ba O Ba O O Ba O La Ba O Ba", "tags": "00011000001101010111011001100101111101110100111110001101111001001010101012121222221222212211211211212121112211121121212211221222211121121121112211111111111111111", "positions_angstrom": [[0.76, 0.581, 6.072], [4.452, 4.374, 8.237], [8.65, 3.185, 6.961], [3.387, 3.106, 17.143], [7.305, 6.969, 10.877], [4.683, 7.5, 6.771], [5.706, 1.906, 6.164], [0.191, 9.733, 6.778], [2.17, 0.05, 5.419], [8.631, 1.666, 6.371], [4.754, 7.835, 12.139], [3.758, 7.674, 10.813], [9.533, 9.768, 7.921], [8.493, 3.132, 11.155], [4.379, 6.017, 6.158], [2.103, 4.5, 13.283], [1.183, 1.844, 6.997], [0.323, 2.356, 13.233], [0.998, 9.1, 14.448], [7.299, 2.257, 11.812], [5.341, 3.475, 5.899], [5.803, 10.131, 9.429], [4.399, 2.435, 11.152], [3.704, 10.429, 7.674], [3.813, 7.754, 8.127], [4.066, 1.908, 12.601], [7.614, 8.592, 10.867], [9.352, 4.511, 7.564], [2.787, 3.875, 6.261], [9.825, 5.608, 15.222], [4.206, 8.718, 5.78], [0.199, 9.374, 15.807], [10.218, 9.995, 9.388], [6.894, 8.687, 17.189], [9.226, 4.582, 16.334], [6.004, 6.77, 11.829], [7.197, 1.58, 5.621], [3.417, 4.69, 16.755], [3.214, 4.35, 9.327], [3.859, 7.479, 13.392], [8.646, 0.603, 7.614], [3.677, 3.858, 10.773], [1.56, 3.396, 7.208], [2.054, 3.38, 8.753], [3.023, 7.355, 9.451], [1.888, 2.746, 17.719], [0.953, 9.432, 10.199], [0.672, 3.903, 12.961], [0.222, 4.494, 11.471], [7.62, 7.162, 7.92], [9.89, 1.242, 5.378], [4.726, 0.668, 8.704], [6.524, 9.836, 10.888], [8.514, 5.902, 11.172], [8.622, 8.436, 7.916], [9.279, 4.478, 10.746], [6.972, 6.701, 9.314], [3.971, 1.424, 9.909], [3.886, 2.232, 15.873], [9.582, 4.357, 9.16], [0.354, 4.46, 6.929], [1.334, 9.775, 11.633], [4.675, 0.869, 5.444], [4.265, 4.461, 6.613], [5.314, 9.372, 11.886], [3.661, 10.243, 6.049], [2.554, 5.825, 9.42], [8.454, 5.859, 7.335], [1.619, 8.232, 9.402], [5.608, 1.663, 7.781], [5.975, 2.822, 11.056], [6.298, 7.531, 7.032], [4.409, 2.964, 18.512], [6.509, 1.675, 24.51], [7.598, 8.49, 20.242], [5.071, 1.674, 22.984], [8.377, 10.233, 17.159], [10.327, 5.169, 22.98], [6.184, 10.423, 22.697], [8.954, 5.168, 24.448], [3.658, 6.929, 22.505], [10.321, 1.673, 22.981], [2.294, 1.88, 20.456], [5.069, 8.675, 22.99], [3.656, 10.427, 22.502], [7.657, 10.422, 24.082], [8.916, 3.414, 22.497], [3.465, 6.83, 20.246], [7.659, 6.922, 24.082], [7.66, 3.419, 24.08], [1.129, 8.906, 17.022], [4.795, 7.218, 18.714], [3.698, 8.679, 24.462], [3.548, 3.519, 20.443], [10.022, 3.217, 18.873], [8.91, 6.924, 22.498], [3.363, 10.414, 20.397], [8.696, 10.421, 20.456], [1.257, 8.674, 24.509], [10.036, 5.147, 20.86], [2.407, 6.924, 24.087], [8.623, 3.518, 20.278], [6.192, 3.422, 22.689], [10.114, 1.484, 20.828], [9.813, 10.474, 18.67], [6.095, 1.658, 19.309], [0.943, 3.421, 22.689], [6.515, 5.17, 24.51], [0.796, 1.61, 19.14], [7.677, 5.341, 19.955], [7.278, 3.075, 18.706], [2.408, 3.421, 24.083], [7.539, 1.17, 16.172], [9.943, 7.11, 18.732], [0.936, 6.923, 22.696], [4.851, 8.75, 20.856], [0.934, 10.425, 22.696], [5.952, 8.813, 19.122], [2.404, 10.425, 24.086], [8.95, 8.674, 24.452], [2.36, 8.587, 20.588], [7.266, 7.653, 15.4], [3.7, 1.674, 24.458], [3.665, 3.42, 22.501], [8.89, 6.824, 20.404], [6.184, 6.924, 22.699], [1.263, 5.171, 24.509], [10.321, 8.674, 22.982], [5.076, 5.171, 22.985], [4.742, 10.456, 18.869], [7.309, 2.399, 13.409], [10.114, 8.777, 20.816], [8.906, 10.424, 22.495], [4.761, 5.161, 20.823], [7.542, 1.668, 20.763], [6.51, 8.673, 24.512], [4.82, 1.713, 20.873], [6.558, 8.883, 14.195], [1.257, 1.677, 24.511], [0.755, 6.188, 15.675], [0.903, 8.609, 19.073], [7.267, 10.56, 18.866], [3.703, 5.172, 24.454], [8.95, 1.668, 24.455], [9.181, 8.753, 16.003], [1.233, 7.109, 13.004], [10.035, 4.596, 13.918], [0.745, 5.144, 18.131], [1.914, 10.424, 18.972], [7.314, 0.646, 11.42], [5.665, 0.615, 14.52], [10.246, 0.49, 15.933], [4.483, 4.505, 14.162], [2.349, 4.987, 19.997], [8.785, 6.632, 14.552], [2.088, 0.834, 13.894], [2.146, 7.068, 18.626], [9.109, 2.504, 15.106], [3.265, 7.347, 16.334], [5.885, 6.273, 15.591], [6.132, 5.117, 17.9]]}, "run_times": ["melt and quench of 2 cells with the learned potential PET-MAD, 64 runs (161 atoms): 2,527 to 5,559 s each on 4 vCPUs (AMD EPYC, Intel Xeon).", "r²SCAN relaxation, 128 runs (161 atoms): 138 to 1,475 s each on 16 vCPUs (AMD EPYC, Intel Xeon).", "HSE06 single point, 4 runs (161 atoms): 414 to 770 s each on 16 vCPUs (AMD EPYC, Intel Xeon)."]}